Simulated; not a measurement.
{"formula": "Rb7Au5O2", "space_group": "Immm", "property": "orbital make-up of the electronic states", "method": {"name": "r²SCAN, with Löwdin's projections of the states", "program": "our DFT code", "known_error": "In our tests on 61 crystals, our DFT code and VASP agreed within 0.05 eV on a centre and 1 point on a share nine times in ten, but another choice of orbitals often changes a share by 10 to 60% of itself, and typically moves a centre by 0.1 eV, or by 0.3 for an early metal's d and 0.7 for a metal's p."}, "notes": ["Our DFT code projects the states on free atoms' orbitals, made orthogonal by Löwdin's method, and our own script averages over energy, so counts and shares are approximate.", "A shell's centre is the mean energy of the middle 80% of its filled states, over all its element's atoms, and its marks are the means around their 10% and 90% points. Its count includes its share of the bonds, so a formally empty shell has one too.", "What a shell has below the lowest energy that is counted, as in the 2s bands of N, O and F, is left out, so its count can be short.", "Energies are from the valence-band top, and states are counted down to −12 eV, or −17 for Rb 4p. A shell may have gaps between its marks, so its centre is a mean and needn't be a level. Weight in a distant band can pull a mark far out, and the centre too.", "The shares of the highest filled and the lowest empty state are means over any states that are degenerate with them. Those within 0.3 eV can differ, since a flatter band nearby can outweigh that state.", "These states are calculated without spin–orbit coupling, which would split Au 5d and Rb 4p.", "The remaining notes are on the crystal's structure and ground state.", "In an intermetallic compound, boride, carbide or silicide of a transition metal, the gap in r²SCAN can be too wide as well as too narrow.", "With spin–orbit coupling a gap in r²SCAN is usually too narrow, so it needn't be nearer the real one than the gap without."], "caution": "Some of these results are doubtful; see the notes after them.", "structure": {"cell": {"a": 5.681, "b": 9.345, "c": 16.535}, "sites": [["Rb", "2a", 0, 0, 0], ["Rb", "4h", 0, 0.2108, 0.5], ["Rb", "8l", 0, 0.278, 0.1669], ["Au", "2d", 0.5, 0, 0.5], ["Au", "4i", 0, 0, 0.3079], ["Au", "4j", 0.5, 0, 0.1523], ["O", "4g", 0, 0.2849, 0]], "relaxed_in": "r²SCAN", "starting_structure": "a measured one from the Crystallography Open Database"}, "values": {"filled_shells": {"Rb 4p": {"electrons_per_atom": 6.0, "centre_eV": -11.44, "lower_mark_eV": -11.8, "upper_mark_eV": -11.0}, "Au 5d": {"electrons_per_atom": 9.8, "centre_eV": -2.88, "lower_mark_eV": -3.4, "upper_mark_eV": -2.5}, "O 2p": {"electrons_per_atom": 5.3, "centre_eV": -1.73, "lower_mark_eV": -4.5, "upper_mark_eV": -0.2}}, "shares_within_0.3_eV_of_the_valence_band_top_percent": {"O 2p": 69, "Au 5d": 25, "the rest": 6}, "shares_within_0.3_eV_of_the_conduction_band_bottom_percent": {"O 2p": 2, "Au 5d": 1, "the rest": 98}, "shares_of_the_highest_filled_state_percent": {"O 2p": 75, "Au 5d": 22, "the rest": 4}, "shares_of_the_lowest_empty_state_percent": {"the rest": 100}}, "ground_state": {"method": "r²SCAN", "program": "our DFT code", "energy_above_hull_meV_per_atom": 4, "magnetic_order": "none"}, "notes_on_the_results": {"notes": ["The highest energy at which Rb 4p holds most of the states is −10.85 eV, and the next band begins 5.80 eV above that.", "The rest of the states lies in shells that aren't named, such as most elements' outer s, or in no orbital, as between the atoms. At the conduction-band bottom it is so large that the named shells are a poor description. Most metals' empty p shells aren't projected on, so their neighbours' counts and shares take in part of that weight."]}, "run_times": {"this_property": ["Our DFT code, r²SCAN single point with density of states (14 atoms, 6×6×6 k-mesh, 11×11×11 k-mesh for the density of states): 68 s on 16 vCPUs (AMD EPYC)."]}}